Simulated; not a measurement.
{"formula": "TlC3ON3", "space_group": "C2/c", "property": "band gap under pressure", "method": {"name": "r²SCAN, from cells of slightly less and more volume with the shape and atoms relaxed, at 0 K", "program": "dft", "known_error": "In our tests of r²SCAN on nine mostly stiff crystals without moments, the gap's dE/d ln V was on average 1.0 eV from the measured one and its dE/dP 7 meV per GPa, though a soft crystal's error per GPa can be many times that."}, "notes": ["The slopes leave out spin–orbit coupling, which can change them.", "The remaining notes are on the crystal's structure and ground state.", "The gap in r²SCAN is typically 20 to 30% too narrow, by our tests."], "values": {"gap_slope_with_pressure_meV_per_GPa": -143, "gap_slope_with_log_volume_eV": 1.77, "least_direct_gap_slope_with_log_volume_eV": 1.51, "hydrostatic_bulk_modulus_GPa": 12.4}, "structure": {"cell": {"a": 15.444, "b": 8.208, "c": 10.583, "beta": 130.44}, "sites": [["Tl", "8f", 0.1642, 0.0604, 0.323], ["C", "8f", 0.0335, 0.2771, 0.9332], ["C", "8f", 0.0707, 0.3409, 0.6205], ["C", "8f", 0.1218, 0.4721, 0.7328], ["O", "8f", 0.0727, 0.1714, 0.4587], ["N", "8f", 0.1211, 0.2861, 0.562], ["N", "8f", 0.1198, 0.2229, 0.9822], ["N", "8f", 0.1616, 0.4173, 0.3225]], "relaxed_in": "r²SCAN", "starting_structure": "a measured one from the Crystallography Open Database"}, "ground_state": {"method": "r²SCAN", "program": "dft", "energy_above_hull_meV_per_atom": 579, "band_gap_eV": 1.78, "band_gap_with_spin_orbit_eV": 1.77, "magnetic_order": "none"}, "notes_on_the_results": {"notes": ["With 2% less and more volume (steps of 0.02 in ln V), and the shape and atoms relaxed, the pressure changes by +0.27 and −0.23 GPa, which is a bulk modulus of 12.4 GPa. Each 1% of volume changes a by 0.40%, b by 0.27% and c by 0.25%, and the angles too.", "The r²SCAN gap changes by −37 meV when squeezed and by +34 meV when stretched, so dE/d ln V is 1.77 eV and dE/dP is −142.9 meV per GPa.", "The least direct gap changes by −32 meV when squeezed and by +29 meV when stretched, so its dE/d ln V is 1.51 eV and its dE/dP is −121.9 meV per GPa."]}, "run_times": {"this_property": ["r²SCAN relaxation in a fixed cell, 9 runs (32 atoms, 96 k-points): from 17 s (1 step) to 50 s (7 steps) on 16 vCPUs (AMD EPYC), summing to 4.8 min.", "r²SCAN single point with band energies, 3 runs (32 atoms, 24 k-points, bands at 50 k-points): 8 to 15 s each on 16 vCPUs (AMD EPYC), summing to 35 s.", "Together these used 86 vCPU-minutes."]}}